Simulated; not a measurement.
{"property": "core-level binding energies and their shifts (XPS)", "surface": "bare Ta(110)", "species": "AlMe3 (trimethylaluminium), after a reaction on the surface. It is split into C2H5Al (bonded to the surface's Ta), H (bonded to the surface's Ta) and CH3 (bonded to the surface's Ta). Within the adsorbate 1 Al–C and 1 C–H bonds opened.", "structure_from": "r²SCAN+rVV10 in our DFT code relaxed it, after a search with a learned potential. That search was for the whole adsorbate and met this product on the way, so other products may lie lower, and the barrier to it wasn't calculated. In that functional it lies at -4.01 eV from the clean slab and the free adsorbate.", "series": ["Core levels of the products of the adsorption of the methylaluminium chlorides on bare Ta(110), changing the number of Cl", "Core levels of the products of the adsorption of compounds of Al on bare Ta(110), changing the ligands", "Core levels of the products of the adsorption of the compounds MMe3 on bare Ta(110), changing the central atom M", "Core levels of the products of the adsorption of AlMe3 on the close-packed faces of bare metals, changing the metal"], "slab": "The slab was cut from the bulk crystal, with 4 atomic layers. The lowest 2 are held at the bulk's places. Here its cell has 64 Ta, Al, 3 C and 9 H in all, on 1.23 nm², which makes 0.81 of the added species per nm².", "definition": "A binding energy is the energy that takes one electron out of that atom's core shell, with the other electrons relaxed and the nuclei held, as in the main line of an X-ray photoelectron spectrum (XPS). It counts from the Fermi level. For a shift from a gas, the clean face's work function is added. A shift is this line less the other, so that a positive one is a higher binding energy. Its initial-state part is the change in the depth of the shell's Kohn–Sham level without a hole, and its final-state part is the rest, which is negative where the hole is better screened. Satellites, multiplets and vibrations are left out.", "method": "Plane-wave PAW DFT in VASP 6.6.1, in r²SCAN, RPBE and PBEsol, all on that one structure, with a cutoff of 450 eV, real-space projectors, Gaussian smearing of 0.15 eV, a shifted 3×3 mesh, and the Coulomb kernel cut off across the vacuum. The PAW files are Ta_pv, Al_GW, C and H. Each energy is the difference of two self-consistent total energies, with and without the hole (ΔSCF). The hole is spherical and has no spin, and the rest of the core is frozen. The runs have no spin. The electron goes to the Fermi level. Our own classical correction, for a charge and its mirror image with the calculated dipole, takes out the repulsion of the hole's periodic images. Charges are Bader's, from critic2, and count the hole's own. They're only a rough guide to a shift, since a hole makes its atom's basin swell, and the border between two atoms of one element moves easily. So a species' gain of Bader electrons overstates what the hole draws from the slab, most of all where its atom is bonded to the surface. A bond here is a distance within about 0.4 Å of the sum of two covalent radii. For H that is 0.3 Å, so a line's fragment may be named without an H that bridges to the surface.", "scale": "The calculation gives only differences, so each functional is made to match one measured line of each element, which no shift depends on: Al 2p3/2 at 72.7 eV from the Fermi level in aluminium (as given by Preobrajenski et al., 2021); C 1s at 290.84 eV in CH4 gas (as given by Wang and Chong, 2025); Ta 4f7/2 at 21.6 eV from the Fermi level in tantalum (as given by the X-Ray Data Booklet).", "known_errors": "Our lab check was on faces of metals, clean and with atoms or small molecules. r²SCAN missed 19 measured shifts of the substrate's own top atoms by 0.07 eV on average, or 20% of their mean size (RPBE by 0.06 eV and PBEsol by 0.06 eV), and by 0.1 at most, and had the right sign in 15 of the 15 of 0.2 eV or more. It missed 34 binding energies by 0.20 eV on average, or 0.05% (RPBE by 0.26 eV and PBEsol by 0.27 eV), and by 0.7 at most. In a change of those from one species or surface to another it missed by 0.29 eV, or 23% of the changes' mean size. That met our own marks. It had no case like this one, with such a species on this sort of substrate, so these values' errors may be larger. The scale of Al is set in a metallic crystal, and carries over to other materials less well. On such scales r²SCAN's binding energies of gases were off from measurements by -0.1 to +0.1 eV for Sn, -1.2 to -0.3 eV for Ti, -1.1 to -0.3 eV for Cr, +0.3 to +0.4 eV for Fe and +0.2 to +0.9 eV for Co (at most 0.3%), and no other element was tested. A distance between such a line and another element's has that error too, and shifts between like compounds should be surer. On the molecules by which we chose the PAW files, r²SCAN's shifts differed on average from those of all-electron PySCF, whose whole core relaxes, by 0.15 eV for Al (6%; 6 molecules; 0.09 eV in the final-state part alone), 0.05 eV for C (1%; 10 molecules; 0.03 eV in the final-state part alone) and 0.19 eV for Ta (6%; 3 molecules; 0.07 eV in the final-state part alone). In tests on Al, Cu or Ru, a line moved by 0.02 eV on average and 0.07 at most with the holes twice as far apart, at the same coverage (6 holes, in PBEsol); by 0.01 eV on average and 0.02 at most with a finer k-mesh (6 holes, in PBEsol); by 0.04 eV on average and 0.14 at most with a cutoff of 600 eV and exact projectors (6 holes, in r²SCAN). At the top of a tall species the holes' distance moved one by 0.11 eV. No thicker slab of a metal was tested. No shift of a surface species from a free molecule was checked against measurements, and such a one also has the error of the face's vacuum level. The lines are for this coverage, and include the field of the species in the other cells. In three PBEsol tests outside metals, a quarter of the coverage moved a line by 0.14 to 0.37 eV, or 14 to 27% of the species' change to the vacuum level. A line also depends on its structure: bonds 0.02 Å shorter moved one molecule's Hf 4f by 0.22 eV.", "substrate": {"about": "Its own lines are of a hole in a supercell of 64 atoms of the bulk crystal, at the slab's calculated lattice. The scales' crystals have lattices of their own, so even a pure metal's line can differ a little from the one that sets its scale.", "binding_energy_eV": {"Ta 4f7/2": {"r²SCAN": 21.57, "RPBE": 21.57, "PBEsol": 21.57}}, "clean_face's_work_function_eV": {"r²SCAN": 4.89, "RPBE": 4.66, "PBEsol": 4.88}, "work_function_with_the_species_in_r²SCAN_eV": 4.36}, "lines": [{"line": "Al 2p3/2", "atom": "Al1", "which_is": "Al in C2H5Al, bonded to 2 C, and to 2 Ta of the surface", "atoms_like_it_with_itself": 1, "bond_lengths_ang": {"C": [1.96, 2.19], "surface Ta": [2.69, 2.86]}, "height_over_the_clean_face's_outermost_heavy_atom_ang": 2.2, "binding_energy_eV": {"r²SCAN": 72.31, "RPBE": 72.39, "PBEsol": 72.42}, "shifts": [{"from": "free AlMe3's Al bonded to 3 C", "eV": {"r²SCAN": -2.14, "RPBE": -2.23, "PBEsol": -2.02}, "initial-state_part_in_r²SCAN_eV": 1.33, "final-state_part_in_r²SCAN_eV": -3.47}], "in_r²SCAN": {"bader_charge_without_and_with_the_hole_e": [1.23, 0.5], "species'_gain_of_bader_electrons_with_the_hole": 1.42, "correction_for_the_hole's_images_already_included_eV": -0.01}}, {"line": "C 1s", "atom": "C2", "which_is": "C in C2H5Al, bonded to 2 H and Al, and to 3 Ta of the surface", "atoms_like_it_with_itself": 1, "bond_lengths_ang": {"H": [1.09, 1.15], "Al": [2.19], "surface Ta": [2.17, 2.48, 2.49]}, "height_over_the_clean_face's_outermost_heavy_atom_ang": 1.7, "binding_energy_eV": {"r²SCAN": 283.4, "RPBE": 283.51, "PBEsol": 283.65}, "shifts": [{"from": "free AlMe3's C bonded to 3 H and Al", "eV": {"r²SCAN": -1.16, "RPBE": -1.27, "PBEsol": -1.01}, "initial-state_part_in_r²SCAN_eV": 2.53, "final-state_part_in_r²SCAN_eV": -3.69}], "in_r²SCAN": {"bader_charge_without_and_with_the_hole_e": [-1.22, -1.57], "species'_gain_of_bader_electrons_with_the_hole": 0.83, "correction_for_the_hole's_images_already_included_eV": 0.0}}, {"line": "C 1s", "atom": "C3", "which_is": "C in CH3, bonded to 3 H, and to 3 Ta of the surface", "atoms_like_it_with_itself": 1, "bond_lengths_ang": {"H": [1.11, 1.12, 1.12], "surface Ta": [2.37, 2.45, 2.48]}, "height_over_the_clean_face's_outermost_heavy_atom_ang": 1.8, "binding_energy_eV": {"r²SCAN": 284.11, "RPBE": 284.17, "PBEsol": 284.23}, "shifts": [{"from": "free AlMe3's C bonded to 3 H and Al", "eV": {"r²SCAN": -0.46, "RPBE": -0.61, "PBEsol": -0.43}, "initial-state_part_in_r²SCAN_eV": 2.73, "final-state_part_in_r²SCAN_eV": -3.19}], "in_r²SCAN": {"bader_charge_without_and_with_the_hole_e": [-0.69, -1.35], "species'_gain_of_bader_electrons_with_the_hole": 0.58, "correction_for_the_hole's_images_already_included_eV": 0.0}}, {"line": "C 1s", "atom": "C4", "which_is": "C in C2H5Al, bonded to 3 H and Al", "atoms_like_it_with_itself": 1, "bond_lengths_ang": {"H": [1.09, 1.09, 1.09], "Al": [1.96]}, "height_over_the_clean_face's_outermost_heavy_atom_ang": 4.1, "doubt": "The hole draws much of an electron from the slab, although it lies over 4 Å above the surface. That state may be weak in a spectrum, whose main line would then lie higher.", "binding_energy_eV": {"r²SCAN": 283.5, "RPBE": 283.61, "PBEsol": 283.64}, "shifts": [{"from": "free AlMe3's C bonded to 3 H and Al", "eV": {"r²SCAN": -1.07, "RPBE": -1.17, "PBEsol": -1.03}, "initial-state_part_in_r²SCAN_eV": 0.97, "final-state_part_in_r²SCAN_eV": -2.04}], "in_r²SCAN": {"bader_charge_without_and_with_the_hole_e": [-0.79, -1.36], "species'_gain_of_bader_electrons_with_the_hole": 0.84, "correction_for_the_hole's_images_already_included_eV": -0.15}}, {"line": "Ta 4f7/2", "atom": "Ta5", "which_is": "surface Ta bonded to H and 10 Ta, and to C and Al of the species", "atoms_like_it_with_itself": 1, "bond_lengths_ang": {"H": [2.04], "Ta": "2.84 to 3.35", "species C": [2.49], "species Al": [2.86]}, "height_over_the_clean_face's_outermost_heavy_atom_ang": 0.1, "binding_energy_eV": {"r²SCAN": 22.27, "RPBE": 22.23, "PBEsol": 22.21}, "shifts": [{"from": "the substrate's own line", "eV": {"r²SCAN": 0.7, "RPBE": 0.66, "PBEsol": 0.65}, "initial-state_part_in_r²SCAN_eV": 0.78, "final-state_part_in_r²SCAN_eV": -0.08}], "in_r²SCAN": {"bader_charge_without_and_with_the_hole_e": [0.36, -0.4], "correction_for_the_hole's_images_already_included_eV": 0.0}}, {"line": "Ta 4f7/2", "atom": "Ta6", "which_is": "surface Ta bonded to H and 10 Ta", "atoms_like_it_with_itself": 1, "bond_lengths_ang": {"H": [1.87], "Ta": "2.74 to 3.28"}, "height_over_the_clean_face's_outermost_heavy_atom_ang": -0.1, "binding_energy_eV": {"r²SCAN": 21.88, "RPBE": 21.85, "PBEsol": 21.85}, "shifts": [{"from": "the substrate's own line", "eV": {"r²SCAN": 0.31, "RPBE": 0.29, "PBEsol": 0.28}, "initial-state_part_in_r²SCAN_eV": 0.38, "final-state_part_in_r²SCAN_eV": -0.07}], "in_r²SCAN": {"bader_charge_without_and_with_the_hole_e": [0.15, -0.57], "correction_for_the_hole's_images_already_included_eV": 0.0}}, {"line": "Ta 4f7/2", "atom": "Ta7", "which_is": "surface Ta bonded to H and 10 Ta, and to C of the species", "atoms_like_it_with_itself": 5, "bond_lengths_ang": {"H": [2.29], "Ta": "2.79 to 3.34", "species C": [2.45]}, "height_over_the_clean_face's_outermost_heavy_atom_ang": 0.1, "binding_energy_eV": {"r²SCAN": 22.03, "RPBE": 22.0, "PBEsol": 22.0}, "shifts": [{"from": "the substrate's own line", "eV": {"r²SCAN": 0.47, "RPBE": 0.43, "PBEsol": 0.44}, "initial-state_part_in_r²SCAN_eV": 0.55, "final-state_part_in_r²SCAN_eV": -0.08}], "in_r²SCAN": {"bader_charge_without_and_with_the_hole_e": [0.12, -0.58], "range_of_the_like_atoms'_initial-state_shifts_from_this_one_eV": [-0.09, 0.24], "correction_for_the_hole's_images_already_included_eV": 0.0}}, {"line": "Ta 4f7/2", "atom": "Ta8", "which_is": "surface Ta bonded to 10 Ta, and to Al of the species", "atoms_like_it_with_itself": 1, "bond_lengths_ang": {"Ta": "2.73 to 3.38", "species Al": [2.69]}, "height_over_the_clean_face's_outermost_heavy_atom_ang": 0.0, "binding_energy_eV": {"r²SCAN": 21.67, "RPBE": 21.67, "PBEsol": 21.67}, "shifts": [{"from": "the substrate's own line", "eV": {"r²SCAN": 0.11, "RPBE": 0.1, "PBEsol": 0.1}, "initial-state_part_in_r²SCAN_eV": 0.15, "final-state_part_in_r²SCAN_eV": -0.04}], "in_r²SCAN": {"bader_charge_without_and_with_the_hole_e": [-0.27, -1.17], "correction_for_the_hole's_images_already_included_eV": 0.0}}], "agreement_of_the_functionals": {"shifts_whose_sign_they_agree_on": 7, "shifts_whose_sign_they_disagree_on": 0, "other_shifts_within_0.1_eV_of_zero_in_one_or_more": 1, "their_mean_span": "0.11 eV, or 14% of the shifts' mean size"}, "clean_face's_top_atoms'_binding_energies_in_r²SCAN_eV": ["Ta bonded to 10 Ta, 0.0 Å deep: 21.91", "Ta bonded to 14 Ta, 2.2 Å deep: 21.58"], "structure": {"about": "In Å, with z along the outward normal. The atoms with lines are numbered, and the rest of the species and the slab's nearest atoms follow.", "cell_ang": [[11.41, 0.0, 0.0], [-3.803, 10.757, 0.0], [0.0, 0.0, 22.0]], "atoms": ["Al1 0.00 0.00 0.00", "C2 -0.37 -2.10 -0.50", "C3 -4.00 0.48 -0.43", "C4 -0.23 0.18 1.93", "Ta5 1.44 -1.38 -2.05", "Ta6 -1.26 6.62 -2.25", "Ta7 -4.29 -1.28 -2.11", "Ta8 0.50 1.41 -2.23", "H -1.41 -1.79 -0.14", "H 0.00 -2.69 0.34", "H 0.50 -0.42 2.48", "H -1.23 -0.15 2.24", "H -0.12 1.22 2.25", "H -4.82 1.05 0.05", "H -4.07 -0.53 0.04", "H -3.08 0.89 0.05", "H -2.49 7.54 -1.19", "Ta -1.47 -1.34 -2.20", "Ta -2.37 1.35 -2.08", "Ta -5.30 1.43 -2.17", "Ta -0.39 -4.01 -2.09", "Ta -0.40 3.98 -2.17", "Ta -2.33 5.36 -4.44", "Ta -0.41 8.06 -4.44", "Ta 1.49 2.70 -4.46", "Ta -0.44 0.01 -4.44", "Ta -3.30 0.01 -4.38", "Ta 3.30 1.30 -2.14", "Ta 1.54 6.69 -2.19", "Ta -7.10 -1.38 -2.20", "Ta 0.51 -2.69 -4.40", "Ta -5.19 -2.69 -4.43", "Ta 2.40 -0.03 -4.39", "Ta -3.33 -4.00 -2.19", "Ta 0.53 5.36 -4.44", "Ta -1.39 2.68 -4.42", "Ta -6.16 0.00 -4.41", "Ta 2.43 4.02 -2.18", "Ta -3.30 4.06 -2.19", "Ta -2.36 -2.70 -4.44"]}, "run_times": ["the ground state of a slab in VASP, in PBEsol and then RPBE and then r²SCAN (77 atoms): 3,179 s on 16 vCPUs (Intel Xeon).", "a core hole of a slab in VASP, in PBEsol and then RPBE and then r²SCAN, 8 runs (77 atoms): 1,763 to 3,043 s each on 16 vCPUs (AMD EPYC, Intel Xeon)."]}